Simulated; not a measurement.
{"formula": "MgAu5", "space_group": "C2/m", "property": "Mössbauer parameters", "of": {"nucleus": "197Au"}, "method": {"name": "r²SCAN", "program": "dft", "known_error": "Those of linear gold(I) were 11 to 38% too small, and those of square-planar gold(III) up to 1.9 mm/s off, most of all where the measured one is near zero."}, "notes": ["Spin–orbit coupling is left out, which can move the gradients at and beside Au. In our tests it moved some heavy elements' by next to nothing, and Bi's in Bi₂Se₃ by over half."], "caution": "The crystal's structure or ground state is in some doubt; see the notes after the results.", "values": {"sites": {"Au1": {"isomer_shift_mm_per_s": null, "quadrupole_splitting_mm_per_s": 1.45, "Vzz_1e21_V_per_m2": 13.3, "asymmetry": 0.42, "Vzz_axis": "towards a neighbouring Mg"}, "Au2": {"isomer_shift_mm_per_s": null, "quadrupole_splitting_mm_per_s": -0.8, "Vzz_1e21_V_per_m2": -7.42, "asymmetry": 0.29, "Vzz_axis": "at 26° to its shortest bond (to Au)"}, "Au3": {"isomer_shift_mm_per_s": null, "quadrupole_splitting_mm_per_s": 0.79, "Vzz_1e21_V_per_m2": 7.28, "asymmetry": 0.33, "Vzz_axis": "at 90° to its shortest bond (to Au)"}}}, "structure": {"cell": {"a": 5.03, "b": 8.772, "c": 5.052, "beta": 110.32}, "sites": [["Mg", "2a", 0, 0, 0], ["Au", "2d", 0, 0.5, 0.5], ["Au", "4g", 0, 0.3334, 0], ["Au", "4h", 0, 0.1635, 0.5]], "relaxed_in": "r²SCAN", "starting_structure": "a calculated one from the Alexandria database"}, "ground_state": {"method": "r²SCAN", "program": "dft", "energy_above_hull_meV_per_atom": 21, "magnetic_order": "none"}, "notes_on_the_results": {"notes": ["The parameters are for atoms at rest. Velocities are for the γ ray of 77.3 keV. The splitting has the sign of eQVzz, for the ground level's tabulated quadrupole moment Q of +547 mb (Stone, IAEA, INDC(NDS)-0833, 2021). A site's number counts its element's sites in the structure's order.", "At Au1 the isomer shift comes out as −0.03 mm/s.", "At Au2 the isomer shift comes out as +1.06 mm/s.", "At Au3 the isomer shift comes out as −0.09 mm/s.", "By Löwdin's projections in the DFT code, Au1's d orbitals hold 9.79 electrons, and dxy + dx²−y² − (dxz + dyz)/2 − dz² is 0.00, with z along the axis of Vzz; Au2's d orbitals hold 9.80 electrons, and dxy + dx²−y² − (dxz + dyz)/2 − dz² is +0.01, with z along the axis of Vzz; Au3's d orbitals hold 9.78 electrons, and dxy + dx²−y² − (dxz + dyz)/2 − dz² is 0.00, with z along the axis of Vzz. These counts move charge from anions to cations, so they compare only between sites with like neighbours, and to about 0.03 electron. A positive imbalance makes Vzz more positive, but uneven p orbitals, which aren't counted, often outweigh it.", "The isomer shift is against a source in Pt, from the density at the nucleus by a straight line that is fitted to the measured shifts of 12 sites. It misses those by nearly a fifth of their range, so the shift isn't given as a value.", "The remaining notes are on the crystal's structure and ground state.", "Another structure of this formula, one from Alexandria in space group Cmmm, lies 18 meV per atom below the crystal."]}, "run_times": {"this_property": ["r²SCAN single point with electric field gradients (6 atoms, 16×16×16 k-mesh): 27 s on 16 vCPUs (Intel Xeon).", "r²SCAN single point with electric field gradients on a coarser k-mesh as a check (6 atoms, 2,028 k-points): 1.9 min on 4 vCPUs (Intel Xeon).", "r²SCAN single point (6 atoms, 864 k-points): 73 s on 4 vCPUs (Intel Xeon).", "Together these used 20 vCPU-minutes."]}}